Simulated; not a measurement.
{"formula": "Ag8SnSe6", "space_group": "Pmn2_1", "property": "relaxed structure and ground state", "method": {"name": "r²SCAN+D4", "program": "dft", "in_general": "The crystal is relaxed with density functional theory in a plane-wave PAW code, using r²SCAN+D4, with spin. That is r²SCAN, a meta-GGA functional, with the D4 correction for dispersion forces. DFT starts from a learned potential's guess (PET-MAD or PET-OMat) where that lies near the starting structure, and from the starting structure too where the guess goes far. A few collinear magnetic orders are tried wherever a moment survives, and the relaxation keeps the starting symmetry unless such an order lowers it. All this is at 0 K, for perfectly ordered crystals, without zero-point energy, spin–orbit coupling or a Hubbard U. D4 adds an attraction between pairs of atoms, whose strength goes by their elements, their numbers of neighbours and their estimated charges, and a term for triples. For many elements the pairs' strength can change abruptly with the number of neighbours, which put steps of up to 40 meV per atom in the energies of their measured crystals as we scaled the cells. Such steps turned up with Be, Na, Mg, K, Ca, Cr, Mn, Fe, Co, Ni, Rb, Sr, Tc, Ru, Pd, In, Sn, Cs, Ba, Eu, Re, Os, Tl and Pb, though seldom with some of them. Smaller ones, of up to about 7 meV per atom, also turned up with some of the other elements, most often Mo and W."}, "notes": ["The dispersion term of r²SCAN+D4 can change abruptly with an atom's number of neighbours. As we scaled measured crystals' cells, this put steps of up to 7 meV per atom in the energies of some with Sn. We didn't check this crystal or its elements' references for such a step. One could make its cell and energy wrong."], "structure": {"cell": {"a": 8.001, "b": 7.787, "c": 10.946}, "sites": [["Ag", "2a", 0, 0.1234, 0], ["Ag", "2a", 0, 0.2171, 0.4285], ["Ag", "4b", 0.208, 0.6654, 0.0988], ["Ag", "4b", 0.2107, 0.6077, 0.8208], ["Ag", "4b", 0.1925, 0.0395, 0.222], ["Sn", "2a", 0, 0.749, 0.4728], ["Se", "2a", 0, 0.3202, 0.1988], ["Se", "2a", 0, 0.4954, 0.6163], ["Se", "2a", 0, 0.7942, 0.9482], ["Se", "2a", 0, 1.0054, 0.6116], ["Se", "4b", 0.2395, 0.2515, 0.8449]], "relaxed_in": "r²SCAN+D4", "starting_structure": "a measured one from the Crystallography Open Database", "before_relaxation": {"space_group": "Pmn2_1", "cell": {"a": 7.917, "b": 7.822, "c": 11.045}, "sites": [["Ag", "2a", 0, 0.1106, 0], ["Ag", "2a", 0, 0.2229, 0.4368], ["Ag", "4b", 0.1839, 0.6562, 0.1106], ["Ag", "4b", 0.2044, 0.6023, 0.8099], ["Ag", "4b", 0.2058, 0.0287, 0.2284], ["Sn", "2a", 0, 0.7501, 0.4726], ["Se", "2a", 0, 0.303, 0.1999], ["Se", "2a", 0, 0.497, 0.6628], ["Se", "2a", 0, 0.784, 0.9569], ["Se", "2a", 0, 0.992, 0.6109], ["Se", "4b", 0.2387, 0.2485, 0.8506]]}}, "values": {"volume_Å3_per_atom": 22.73, "density_g_per_cm3": 7.09, "formation_energy_eV_per_atom": -0.202, "band_gap_eV": 0.38, "least_direct_gap_eV": 0.41, "magnetic_order": "none"}, "measured": ["The calculation began from the structure of COD 1509989 (Gulay et al., Journal of Alloys and Compounds, 2002, doi:10.1016/S0925-8388(01)01970-3)."], "notes_on_the_results": {"notes": ["Relaxed Ag₈SnSe₆: space group Pmn2_1, 30 atoms in the primitive cell, 22.73 Å³ per atom, 7.09 g/cm³", "Neighbours: Ag1 has 4 Se (1 at 2.63, 1 at 2.66 and 2 at 2.75 Å) and 2 Ag at 2.95 Å [AgSe₄, with angles of 88, 103, 107 and 138°]. Ag2 has 3 Se (1 at 2.59, 1 at 2.64 and 1 at 2.99 Å) and 6 Ag (2 at 2.93, 2 at 3.06 and 2 at 3.13 Å). Ag3 has 5 Se (3 at 2.55 to 2.80 and 2 at 3.35 to 3.47 Å) and 5 Ag at 3.08 to 3.33 Å. Ag4 has 4 Se at 2.63 to 2.94 Å and 5 Ag at 2.93 to 3.37 Å. Ag5 has 3 Se (2 at 2.69 and 1 at 2.76 Å) and 5 Ag at 2.95 to 3.21 Å. Sn has 4 Se (3 at 2.51 and 1 at 2.52 Å) [SnSe₄ tetrahedron, angles 104 to 112°]. Se1 has 8 Ag (6 at 2.64 to 2.73 and 2 at 3.35 Å). Se2 has 1 Sn at 2.52 Å and 5 Ag (2 at 2.66, 2 at 2.94 and 1 at 2.99 Å). Se3 has 5 Ag (2 at 2.55 and 3 at 2.63 Å). Se4 has 1 Sn at 2.51 Å and 5 Ag (1 at 2.59, 2 at 2.76 and 2 at 3.47 Å). Se5 has 1 Sn at 2.51 Å and 4 Ag (1 at 2.69, 1 at 2.75 and 2 at 2.80 Å). The shortest Ag–Sn distance is 3.68 Å.", "DFT ends in this structure both from the starting structure and from a learned potential's guess.", "Formation energy: −0.202 eV per atom, from fcc Ag (space group Fm-3m), grey Sn (space group Fd-3m) and trigonal Se (space group P3_121).", "Magnetism: no moments survive from a start with parallel spins.", "Band gap (r²SCAN+D4): 0.38 eV, indirect, from a point near k = (0.2, 0.13, 0) to Γ. At their nearest, the two edges' k-points lie 0.19 Å⁻¹ apart. The least direct gap is 0.41 eV, at Γ. Here k is in the reciprocal axes of the conventional cell."]}, "run_times": {"this_calculation": ["The learned potential PET-MAD, first guess at the structure, which DFT may not use (30 atoms): 13 s on 4 vCPUs (AMD EPYC).", "r²SCAN+D4 single point, 6 runs (30 atoms): from 24 s (18 k-points, spin-polarised) to 50 s (3×3×3 k-mesh, spin-polarised) on 16 vCPUs, summing to 3.5 min.", "r²SCAN+D4 single point (30 atoms, 24 k-points, light settings): 41 s on 4 vCPUs (AMD EPYC).", "r²SCAN+D4 relaxation, 2 runs (30 atoms): 43 s (24 k-points, 7 steps) and 64 s (36 k-points, 6 steps) on 16 vCPUs.", "r²SCAN+D4 single point with band energies, 2 runs (30 atoms, 36 k-points): 30 s (bands at 15 k-points) and 70 s (bands at 73 k-points) on 16 vCPUs (Intel Xeon).", "Together these used 1.9 vCPU-hours."]}}